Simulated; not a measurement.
{"formula": "RbHgAsCl6", "space_group": "P312", "property": "Bader charges", "method": {"name": "r²SCAN+rVV10, with Bader's analysis of the density", "program": "our DFT code", "known_error": "In our tests on over 100 crystals, our DFT code's and VASP's mean charges of an element differed by 0.01 e in the median, and by about 0.3 e at most, in perchlorates, where our DFT code's match a calculation with all the electrons."}, "notes": ["A Bader charge is not an oxidation state: in a salt it's usually smaller, and in an alloy it also counts how the atoms share the space.", "Our own script averages the atoms' charges, and gives any maximum of the density on a bond between two like atoms of a non-metal or metalloid to those atoms.", "The values leave out spin–orbit coupling.", "The remaining notes are on the crystal's structure and ground state.", "The gap of a halide in r²SCAN+rVV10 is typically 25 to 35% too narrow, by our tests."], "structure": {"cell": {"a": 6.731, "c": 7.035}, "sites": [["Rb", "1a", 0, 0, 0], ["Hg", "1d", "1/3", "2/3", 0.5], ["As", "1f", "2/3", "1/3", 0.5], ["Cl", "6l", 0.3811, 0.0184, 0.2898]], "relaxed_in": "r²SCAN+rVV10", "starting_structure": "a calculated one from the Alexandria database"}, "values": {"mean_charges_e": {"Rb": 0.88, "Hg": 0.98, "As": 1.37, "Cl": -0.54}, "mean_basin_volumes_Å3": {"Rb": 28.9, "Hg": 19.8, "As": 14.1, "Cl": 32.7}}, "ground_state": {"method": "r²SCAN+rVV10", "program": "our DFT code", "energy_above_hull_meV_per_atom": 86, "magnetic_order": "none"}, "notes_on_the_results": {"notes": ["The basins leave out 6% of the cell, where the density is under 0.001 electrons per bohr³."]}, "run_times": {"this_property": ["Our DFT code, r²SCAN+rVV10 single point with Bader charges (9 atoms, 150 k-points): 28 s on 4 vCPUs (Intel Xeon)."]}}